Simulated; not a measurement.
{"fragment": "Al(EtCp)(CH3)2", "formula": "AlC9H15", "abbreviations": {"EtCp": "ethylcyclopentadienyl, C7H9"}, "face": "NiAl(100)", "about": "Part of a network of reactions for the thermal atomic layer deposition of NiAl on itself. The slab was cut from the crystal at rev-vdW-DF2's lattice (a = 2.881 Å), and is 8.6 Å thick, with its lowest 57% of atoms held and Al outermost. In rev-vdW-DF2 its surface energy is 26% above that of the lowest face that was tried, (110), at chemical potentials midway between those of the film's equilibria with its two neighbouring solids. In rev-vdW-DF2's tests of this slab with Cl, CO and an adatom, a finer k-mesh than the energies' moved an energy of adsorption by up to 0.02 eV (1.4%), a wider cell (where the site was the same) by 0.007 eV (0.4%), and more held layers by 0.03 eV (1.9%), where the percentages are of those energies' mean size.", "method": "Plane-wave PAW DFT. rev-vdW-DF2 made the structures and vibrations, from starts that learned potentials proposed, and r²SCAN+rVV10, optB88-vdW and RPBE are single points on those structures. optB88-vdW is close kin to rev-vdW-DF2, so their agreement shows little, and RPBE has no dispersion, so it binds large fragments too weakly. A star marks what is adsorbed. Each fragment is alone in its cell on a clean face, where a film that grows is crowded and rough. Energies are electronic, with no zero-point energy unless they say so. The slab is Al72Ni54, with its lowest 72 atoms held, in a cell of 1.49 nm² by 27.5 Å, with a dipole correction. Its k-mesh is 2×2 shifted for structures and 3×3 shifted for energies, which are extrapolated from a Gaussian smearing of 0.2 eV. Each energy had a search for lower electronic states. rev-vdW-DF2's also tested for a magnet, and the other methods have spin only where it found one. Free molecules and solids were relaxed in rev-vdW-DF2 too, in cells and meshes of their own, and each method has one cutoff for them and the slab. Atoms count as bonded within 1.22 times the sum of their covalent radii plus 0.1 Å, and hollows of different stacking aren't told apart. Wavenumbers are with the slab held still, so by the reduced mass the stretch of a bond to one of its atoms is too low, by up to about half where that atom is much the lighter.", "search": "The learned potential PET-MAD relaxed 112 starts, which were made by docking it at random sites. It then tried 96 changes to the lowest. Another learned potential relaxed 144 more starts. DFT relaxed 5 of the proposed structures. Its state came from none of those searches' starts, but from a second search or a saddle's descent.", "known_errors": ["Against 9 binding energies of H, O and small molecules on Ru, Rh and Ir, derived from measurements, the mean absolute error was 0.33 eV (29% of the mean size) in rev-vdW-DF2, 0.49 (43%) in r²SCAN+rVV10, 0.33 (29%) in optB88-vdW and 0.29 (25%) in RPBE. In rev-vdW-DF2, all of them were too strong. RPBE's error is mostly that of NH₃ and two alkanes, which it binds too weakly or not at all. In rev-vdW-DF2, 7 differences between them of over 0.2 eV (0.61 on average) were 25% off, and 100% had the right sign. So rev-vdW-DF2 missed our pass mark (0.2 eV and 25%, with differences under 50% off and 85% right in sign). Trends between faces are barely tested. No measured case had a halogen, a precursor or a large ligand, or was on Mo or a compound.", "In all 26 whole reactions that were checked against tabulated enthalpies (of metal halides, carbonyls and RuO₄), all four methods put the way from the gaseous precursor to the film too far uphill, by a mean 1.6 to 1.9 eV a molecule (47% to 57% of the mean size). Their spread doesn't show this error, and how it's shared among the steps is unknown.", "A random 75 early fragments were searched again, about three times as hard and from another seed. In rev-vdW-DF2 that found a state over 0.1 eV lower (3% of a mean formation energy) in 6 of them, by at most 0.8 eV. The larger ones among them had had about 50 to 65 starts on PET-MAD, where later ones have 112."], "first_starts_that_became_something_else_on_PET-MAD": {"Al(EtCp)(CH3)* + CH3*": 22, "Al(EtCp)* + 2 CH3*": 20, "Al(CH3)2* + (EtCp)*": 2, "Al(cyclo[C(CH2CH3)CHCH(CH3)CHCH])(CH3)*": 1, "others": 1}, "adsorption_energy_eV": {"reaction": "Al(EtCp)(CH3)2(g) → Al(EtCp)(CH3)2*", "rev-vdW-DF2": -2.85, "r²SCAN+rVV10": -2.98, "optB88-vdW": -2.95, "RPBE": -1.01, "range": "1.97 eV, 80% of their mean size (0.13 eV without RPBE)", "signs": "agree"}, "formation_energy_eV": {"reaction": "Al(solid) + 9 CH4(g) → Al(EtCp)(CH3)2* + 10.5 H2(g)", "rev-vdW-DF2": 5.35, "r²SCAN+rVV10": 6.22, "optB88-vdW": 5.05, "RPBE": 8.33, "range": "3.28 eV, 53% of their mean size (1.17 eV without RPBE)", "signs": "agree"}, "desorption": {"about": "Whole, by detailed balance with an ideal gas, assuming that every collision sticks with no barrier, on 15 sites a nm². It may react sooner. The adsorbate's atoms vibrate harmonically on a rigid slab, with imaginary modes and those under 50 cm⁻¹ raised to that, which understates the entropy of what is loosely bound.", "°C": [200, 300, 400], "rev-vdW-DF2_zero_point_change_on_adsorbing_eV": -0.09, "free_energy_of_adsorption_at_10_Pa_eV": {"rev-vdW-DF2": [-1.31, -0.97, -0.63], "r²SCAN+rVV10": [-1.44, -1.1, -0.76], "optB88-vdW": [-1.4, -1.06, -0.73], "RPBE": [0.53, 0.87, 1.21]}, "log10_rate_constant_per_s": {"rev-vdW-DF2": [-10.1, -4.7, -1.0], "r²SCAN+rVV10": [-11.5, -5.9, -2.0], "optB88-vdW": [-11.1, -5.6, -1.7], "RPBE": [9.5, 11.4, 12.8], "range": [21.0, 17.3, 14.8], "range_without_RPBE": [1.4, 1.2, 1.0]}}, "in_rev-vdW-DF2": {"bonded": "Al to 2 Al; C to 1 Al (×5)", "bonds_to_the_slab_Å": {"Al1–Al(s)": [2.67, 3.01], "C2–Al(s)": [2.08], "C17–Al(s)": [2.05], "C18–Al(s)": [2.05], "C20–Al(s)": [2.03], "C24–Al(s)": [2.04]}, "own_bonds_Å": {"Al1–C2": 2.38, "Al1–C6": 1.98, "C10–C14": 1.53, "C14–C17": 1.54, "C17–C18": 1.57, "C18–C20": 1.56, "Al1–C22": 2.01, "C20–C22": 1.54, "C17–C24": 1.56, "C22–C24": 1.54}, "bader_charge_e": -2.85, "bader_charges_e": {"Al1": 1.89, "C2": -0.84, "C6": -0.7, "C10": 0.01, "C14": 0.06, "C17": -0.57, "C18": -0.62, "C20": -0.6, "C22": -0.62, "C24": -0.61}, "work_function_eV": {"clean": 4.24, "with_it": 4.26}, "largest_move_of_a_slab_atom_Å": 0.18, "wavenumbers_cm-1": "68 87 91 106 113 122 133 145 161 172 181 208 234 254 281 292 342 391 402 420 494 522 540 597 603 625 637 654 683 714 737 781 831 877 887 907 926 961 985 1004 1035 1048 1053 1095 1136 1162 1167 1179 1190 1218 1249 1290 1346 1366 1393 1398 1405 1417 1432 1439 2762 2860 2862 2888 2892 2893 2911 2917 2922 2928 2967 2990 2994 2996 2998", "poses_and_their_eV_above_it_on_the_structures_mesh": [["Al to 2 Al; C to 1 Al (×5)", 0.0], ["Al to 4 Al and 1 Ni; C to 1 Al (×6)", 0.13], ["Al to 4 Al and 1 Ni; C to 1 Al (×5)", 0.53], ["C to 1 Al (×4)", 0.84], ["Al to 2 Al; C to 1 Al (×3)", 1.08]], "structure_Å": "Al1 0.00 0.00 2.43; C2 0.91 -2.19 2.21; H3 1.64 -3.01 2.10; H4 0.03 -2.64 2.70; H5 1.44 -1.55 2.95; C6 -1.16 -0.34 3.99; H7 -0.57 -0.65 4.87; H8 -1.92 -1.11 3.79; H9 -1.69 0.59 4.26; C10 2.06 5.37 3.31; H11 1.00 5.08 3.35; H12 2.18 6.07 2.46; H13 2.29 5.93 4.22; C14 2.99 4.16 3.15; H15 4.04 4.51 3.14; H16 2.90 3.53 4.06; C17 2.74 3.28 1.92; C18 3.79 2.11 1.88; H19 4.48 2.21 2.74; C20 2.97 0.78 1.98; H21 3.51 0.01 2.55; C22 1.62 1.17 2.61; H23 1.77 1.31 3.71; C24 1.37 2.54 1.95; H25 0.59 3.14 2.45; Al(s) -1.25 0.18 0.08; Al(s) 0.74 -1.84 0.17; Al(s) 2.82 4.21 0.09; Al(s) 4.82 2.18 0.11; Al(s) 2.83 0.18 0.05; Al(s) 0.78 2.21 0.02"}, "notes_on_the_results": {"doubts": ["It has a ring that lies on the slab, and holds its Al by only one carbon, so it's well on the way to splitting."]}, "run_times": ["a search for a fragment's poses with the learned potential PET-MAD (151 atoms): 2,001 s on 16 vCPUs (Intel Xeon).", "relaxations with a learned potential, and not DFT (151 atoms): 56 s on one shared H100.", "rev-vdW-DF2 relaxation of a slab, 6 runs (126 to 151 atoms): 69 to 502 s each on 16 vCPUs (AMD EPYC, Intel Xeon).", "rev-vdW-DF2 single point on a slab, with a search for lower electronic states, 3 runs (126 to 151 atoms): 41 to 2,107 s each on 16 vCPUs (AMD EPYC, Intel Xeon).", "r²SCAN+rVV10 single point on a slab, with a search for lower electronic states, 2 runs (126 to 151 atoms): 311 to 321 s each on 16 vCPUs (AMD EPYC, Intel Xeon).", "optB88-vdW single point on a slab, with a search for lower electronic states, 2 runs (126 to 151 atoms): 140 to 259 s each on 16 vCPUs (AMD EPYC, Intel Xeon).", "RPBE single point on a slab, with a search for lower electronic states, 2 runs (126 to 151 atoms): 84 to 196 s each on 16 vCPUs (AMD EPYC, Intel Xeon).", "rev-vdW-DF2 force constants of an adsorbate by finite differences in the DFT code, 5 runs (151 atoms): 887 to 1,183 s each on 16 vCPUs (AMD EPYC, Intel Xeon)."]}